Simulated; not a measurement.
{"formula": "Sc5TiAl6", "space_group": "Immm", "property": "magnetic moments under pressure", "method": {"name": "r²SCAN, from cells of slightly less and more volume with the shape and atoms relaxed, at 0 K", "program": "dft", "known_error": "In our tests of r²SCAN on three strongly magnetic metals, the net moment's fall with pressure was within 12% of the measured one in two of them, but three times too small in YFe₂, and in 29 crystals whose d ln m/d ln V was 1 or more, another meta-GGA found no magnetic order in half, and typically differed by a factor of two in the rest."}, "notes": ["The remaining notes are on the crystal's structure and ground state.", "r²SCAN can give a metal moments that are too large, or that the real one lacks, and can choose the wrong order."], "caution": "Some of these results are doubtful; see the notes after them.", "values": {"log_moment_slope_with_log_volume": 3.72, "hydrostatic_bulk_modulus_GPa": 85.3}, "structure": {"cell": {"a": 4.766, "b": 6.572, "c": 14.259}, "sites": [["Sc", "2a", 0, 0, 0], ["Sc", "4i", 0, 0, 0.3291], ["Sc", "4j", 0.5, 0, 0.1642], ["Ti", "2d", 0.5, 0, 0.5], ["Al", "4h", 0, 0.2292, 0.5], ["Al", "8l", 0, 0.2596, 0.1627]], "relaxed_in": "r²SCAN", "starting_structure": "a calculated one from the Alexandria database"}, "ground_state": {"method": "r²SCAN", "program": "dft", "energy_above_hull_meV_per_atom": 43, "magnetic_order": "antiferromagnetic"}, "notes_on_the_results": {"notes": ["With 2% less and more volume (steps of 0.02 in ln V), and the shape and atoms relaxed, in the same magnetic order, the pressure changes by +1.78 and −1.64 GPa, which is a bulk modulus of 85.3 GPa. Each 1% of volume changes a by 0.37%, b by 0.26% and c by 0.37%.", "The integral of the spin density's size, which is 0.12 μB per atom, changes by −7.51% when squeezed and by +7.35% when stretched, so d ln m/d ln V is 3.72.", "Its elastic constants didn't settle whether the structure is mechanically stable, and these results are for it with its symmetry kept."]}, "run_times": {"this_property": ["r²SCAN relaxation in a fixed cell, 9 runs (24 atoms, 240 k-points, spin-polarised): from 56 s (1 step) to 3.3 min (3 steps) on 16 vCPUs, summing to 19 min."]}}